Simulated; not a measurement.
{"formula": "C15H9BrCrO3", "space_group": "P-1", "property": "band gap", "method": {"name": "HSE06, without phonons or spin–orbit coupling, but for the values that name the coupling", "program": "dft", "known_error": ""}, "notes": ["Coordinates of k are in the reciprocal axes of the conventional cell."], "structure": {"cell": {"a": 7.195, "b": 7.275, "c": 14.207, "alpha": 79.5, "beta": 79.34, "gamma": 63.23}, "sites": [["Cr", "2i", 0.1716, 0.2741, 0.3322], ["H", "2i", 0.0672, 0.6804, 0.2065], ["H", "2i", 0.1362, 0.1834, 0.0339], ["H", "2i", 0.1347, 0.5152, 0.9471], ["H", "2i", 0.1693, 0.6708, 0.3669], ["H", "2i", 0.2457, 0.3697, 0.1183], ["H", "2i", 0.3211, 0.5194, 0.7827], ["H", "2i", 0.3659, 0.9586, 0.6533], ["H", "2i", 0.4548, 0.3507, 0.4358], ["H", "2i", 0.4886, 0.8054, 0.2939], ["C", "2i", 0.0661, 0.1397, 0.2773], ["C", "2i", 0.0931, 0.5719, 0.6145], ["C", "2i", 0.1941, 0.5433, 0.2359], ["C", "2i", 0.2028, 0.0862, 0.4389], ["C", "2i", 0.2171, 0.19, 0.962], ["C", "2i", 0.2153, 0.3738, 0.9129], ["C", "2i", 0.2521, 0.5377, 0.3267], ["C", "2i", 0.2954, 0.3677, 0.1861], ["C", "2i", 0.3246, 0.0091, 0.9179], ["C", "2i", 0.3206, 0.3762, 0.8206], ["C", "2i", 0.4123, 0.3578, 0.3658], ["C", "2i", 0.4277, 0.1942, 0.7778], ["C", "2i", 0.4327, 0.0058, 0.8254], ["C", "2i", 0.4587, 0.1834, 0.2247], ["C", "2i", 0.4865, 0.819, 0.6848], ["O", "2i", -0.0005, 0.9456, 0.7592], ["O", "2i", 0.2243, 0.9658, 0.5068], ["O", "2i", 0.2626, 0.475, 0.5808], ["Br", "2i", 0.3119, 0.7662, 0.9879]], "relaxed_in": "r²SCAN+rVV10", "starting_structure": "a measured one from the Crystallography Open Database"}, "values": {"band_gap_eV": 3.69, "gap_type": "indirect", "valence_top_at": "zone-boundary point k = (0, 0.5, 0.5)", "conduction_bottom_at": "Γ", "least_direct_gap_eV": 3.73, "least_direct_gap_at": "Γ", "band_gap_with_spin_orbit_eV": 3.69}, "ground_state": {"method": "r²SCAN+rVV10", "program": "dft", "energy_above_hull_meV_per_atom": 320, "band_gap_eV": 2.89, "magnetic_order": "none"}, "notes_on_the_results": {"notes": ["Spin–orbit coupling doesn't change the gap in r²SCAN on this structure, and so is taken not to change HSE06's."]}, "run_times": {"this_property": ["HSE06 single point with band energies (58 atoms, 18 k-points, bands at 6 k-points): 54 s on 32 vCPUs (Intel Xeon).", "r²SCAN single point, 2 runs (58 atoms): 10 s (18 k-points) and 29 s (60 k-points) on 16 vCPUs (Intel Xeon).", "r²SCAN single point with band energies, 2 runs (58 atoms, 18 k-points): 20 s (bands at 14 k-points) and 49 s (bands at 53 k-points) on 16 vCPUs (Intel Xeon).", "r²SCAN+SOC single point with band energies (58 atoms, 18 k-points, with a search for the band edges over many further k-points): 67 s on 16 vCPUs (Intel Xeon).", "Together these used 75 vCPU-minutes.", "Of these, the runs added for a study of the band edges with spin–orbit coupling (methods run: r²SCAN, r²SCAN+SOC) used 47 vCPU-minutes.", "A calculation may also rest on runs that weren't added for it."]}}